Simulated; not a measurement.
{"formula": "Ti5S8", "space_group": "C2/m", "property": "magnetic ground state among collinear orders", "method": {"name": "r²SCAN", "program": "dft", "known_error": "On metals with no moment on V to Ni or in an f shell in our tests, it told rightly whether a magnet has a net moment or is an antiferromagnet in 4 of 7, gave moments to 7 of 18 that have no magnetic order, and made weak magnets' moments several times too large. Its competing phases and elements may have used one too. Put on one zero, their energies agreed within 0.13 meV per atom in nine of ten, but about one magnetic run in fifty ended in another state."}, "notes": ["The moments are spins alone, and a site's is that within a sphere whose radius is about 0.4 of its atom's shortest bond.", "A label such as Ti2 counts that element's sites, in the structure's order."], "caution": "Some of these results are doubtful; see the notes after them.", "values": {"magnetic_order": "antiferromagnetic", "kind_of_order_is_decided_in_this_method": false, "net_moment_μB_per_formula_unit": 0.0, "site_moments_μB": {"Ti2": [0.2, -0.2], "Ti3": [0.09, -0.09]}}, "structure": {"cell": {"a": 11.538, "b": 6.882, "c": 8.232, "beta": 133.81}, "sites": [["Ti", "2a", 0, 0, 0], ["Ti", "4h", 0, 0.2644, 0.5], ["Ti", "4i", 0.2559, 0, 0.0108], ["S", "4i", 0.0352, 0, 0.3304], ["S", "4i", 0.4587, 0, 0.6671], ["S", "8j", 0.2082, 0.2491, 0.1697]], "relaxed_in": "r²SCAN", "starting_structure": "a calculated one from the Materials Project"}, "ground_state": {"method": "r²SCAN", "program": "dft", "energy_above_hull_meV_per_atom": 2}, "notes_on_the_results": {"notes": ["Learned potentials relaxed some other structures of this formula and put them higher, and DFT didn't calculate them, so one may still be lower.", "The magnetic order is undecided, since the lowest states are too close to rank with confidence. The values are for one of them. Spins are parallel out to 5.77 Å, and opposed in all of the Ti2–Ti2 pairs at 5.94 Å and in none at 6.72 Å. The spins form alternating (001) layers, 5.9 Å apart. Only some starts reach its moments, and DFT often gives such a metal moments that the real one lacks, so this one's may not be real.", "This is the lowest state found from ten collinear starts. With the full k-points, and relaxed only where that promised a gain, this state lies 1.7 meV per magnetic atom below the state without moments. Relaxing this order promised next to no gain, so its structure is the one to which the parallel start relaxed. The atoms that count as magnetic here are 2/5 of the Ti."]}}